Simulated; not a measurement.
{"formula": "MnSc3N4", "space_group": "Cmmm", "property": "electric field gradients and quadrupole couplings", "method": {"name": "r²SCAN", "program": "dft", "known_error": "In our tests on 74 crystals, none a known magnet or with a U, 83 quadrupole couplings lay typically 10% from the measured ones, but small ones can be far off, and in four salts with nearly degenerate d orbitals Fe's Mössbauer splittings were mostly 1.6 to 3 times too large."}, "notes": ["The gradients are for atoms at rest. Vzz is the tensor's principal value of largest size. A coupling is the size of eQVzz/h, for the isotope's tabulated quadrupole moment Q (Stone, IAEA, INDC(NDS)-0833, 2021). A site's number counts its element's sites in the structure's order.", "The gradients are those of the magnetic state, whose order, uneven filling of the orbitals or slight distortion can give a site a gradient or an asymmetry that the structure's symmetry forbids. Where it makes a site's atoms differ, the largest is given. An NQR line leaves out the hyperfine field of that order, which would split it.", "The remaining notes are on the crystal's structure and ground state.", "r²SCAN can give a metal moments that are too large, or that the real one lacks, and can choose the wrong order."], "caution": "Some of these results are doubtful; see the notes after them.", "structure": {"cell": {"a": 6.325, "b": 8.639, "c": 3.192}, "sites": [["Mn", "2a", 0, 0, 0], ["Sc", "2b", 0.5, 0, 0], ["Sc", "4f", 0.25, 0.25, 0.5], ["N", "4h", 0.2549, 0, 0.5], ["N", "4i", 0, 0.2394, 0]], "relaxed_in": "r²SCAN", "starting_structure": "a calculated one from the Alexandria database"}, "values": {"sites": {"Mn": {"Vzz_1e21_V_per_m2": 3.6, "asymmetry": 0.27, "isotope": "55Mn", "quadrupole_coupling_size_MHz": 28.7, "highest_NQR_line_MHz": 8.48}, "Sc1": {"Vzz_1e21_V_per_m2": 1.39, "asymmetry": 0.77, "Vzz_axis": "along b (towards a neighbouring N)", "isotope": "45Sc", "quadrupole_coupling_size_MHz": 7.42, "highest_NQR_line_MHz": 1.49}, "Sc2": {"Vzz_1e21_V_per_m2": -3.2, "asymmetry": 0.04, "Vzz_axis": "along b (towards a neighbouring N)", "isotope": "45Sc", "quadrupole_coupling_size_MHz": 17.0, "highest_NQR_line_MHz": 3.65}, "N1": {"Vzz_1e21_V_per_m2": -2.8, "asymmetry": 0.09, "isotope": "14N", "quadrupole_coupling_size_MHz": 1.38, "highest_NQR_line_MHz": 1.07}, "N2": {"Vzz_1e21_V_per_m2": 2.71, "asymmetry": 0.03, "isotope": "14N", "quadrupole_coupling_size_MHz": 1.34, "highest_NQR_line_MHz": 1.02}}}, "ground_state": {"method": "r²SCAN", "program": "dft", "energy_above_hull_meV_per_atom": 70, "magnetic_order": "antiferromagnetic"}, "notes_on_the_results": {"notes": ["At Mn, N1 and N2, a coarser mesh of k-points may change the gradient by up to a quarter, or by 0.04 × 10²¹ V/m² where it is small.", "The remaining notes are on the crystal's structure and ground state.", "The ground state's bands, in r²SCAN, touch or overlap only slightly, and that functional can close a real gap."]}, "run_times": {"this_property": ["r²SCAN single point with electric field gradients, 2 runs (16 atoms, spin-polarised): 20 s (520 k-points) and 38 s (1,000 k-points) on 16 vCPUs (AMD EPYC)."]}}